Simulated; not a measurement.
{"fragment": "MoO2(CH3)Cl", "formula": "MoCH3O2Cl", "face": "Mo(110)", "about": "Part of a network of reactions for the thermal atomic layer deposition of Mo on itself. The slab was cut from the crystal at rev-vdW-DF2's lattice (a = 3.149 Å), and is 6.7 Å thick, with its lowest 50% of atoms held. In rev-vdW-DF2's tests of this slab with Cl, CO and an adatom, a finer k-mesh than the energies' moved an energy of adsorption by up to 0.03 eV (1.5%), a wider cell (where the site was the same) by 0.02 eV (0.8%), and more held layers by 0.02 eV (0.9%), where the percentages are of those energies' mean size. ", "method": "Plane-wave PAW DFT. rev-vdW-DF2 made the structures and vibrations, from starts that learned potentials proposed, and r²SCAN+rVV10, optB88-vdW and RPBE are single points on those structures. optB88-vdW is close kin to rev-vdW-DF2, so their agreement shows little, and RPBE has no dispersion, so it binds large fragments too weakly. A star marks what is adsorbed. Each fragment is alone in its cell on a clean face, where a film that grows is crowded and rough. Energies are electronic, with no zero-point energy unless they say so. The slab is Mo64, with its lowest 32 atoms held, in a cell of 1.12 nm² by 25 Å, with a dipole correction. Its k-mesh is 2×2 shifted for structures and 3×3 for energies, which are extrapolated from a Gaussian smearing of 0.2 eV. Each energy had a search for lower electronic states. rev-vdW-DF2's also tested for a magnet, and the other methods have spin only where it found one. Free molecules and solids were relaxed in rev-vdW-DF2 too, in cells and meshes of their own, and each method has one cutoff for them and the slab. Atoms count as bonded within 1.22 times the sum of their covalent radii plus 0.1 Å, and hollows of different stacking aren't told apart. Wavenumbers are with the slab held still, so by the reduced mass the stretch of a bond to one of its atoms is too low, by up to about half where that atom is much the lighter.", "search": "The learned potential PET-MAD relaxed 64 starts, which were made by docking it at random sites. It then tried 32 changes to the lowest. Another learned potential relaxed 96 more starts. DFT relaxed 5 of the proposed structures.", "known_errors": ["Against 9 binding energies of H, O and small molecules on Ru, Rh and Ir, derived from measurements, the mean absolute error was 0.33 eV (29% of the mean size) in rev-vdW-DF2, 0.49 (43%) in r²SCAN+rVV10, 0.33 (29%) in optB88-vdW and 0.29 (25%) in RPBE. In rev-vdW-DF2, all of them were too strong. RPBE's error is mostly that of NH₃ and two alkanes, which it binds too weakly or not at all. In rev-vdW-DF2, 7 differences between them of over 0.2 eV (0.61 on average) were 25% off, and 100% had the right sign. So rev-vdW-DF2 missed our pass mark (0.2 eV and 25%, with differences under 50% off and 85% right in sign). Trends between faces are barely tested. No measured case had a halogen, a precursor or a large ligand, or was on Mo or a compound.", "In all 26 whole reactions that were checked against tabulated enthalpies (of metal halides, carbonyls and RuO₄), all four methods put the way from the gaseous precursor to the film too far uphill, by a mean 1.6 to 1.9 eV a molecule (47% to 57% of the mean size). Their spread doesn't show this error, and how it's shared among the steps is unknown.", "A random 75 early fragments were searched again, about three times as hard and from another seed. In rev-vdW-DF2 that found a state over 0.1 eV lower (3% of a mean formation energy) in 6 of them, by at most 0.8 eV. The larger ones among them had had about 50 to 65 starts on PET-MAD, where later ones have 112."], "first_starts_that_became_something_else_on_PET-MAD": {"MoO2(CH3)* + Cl*": 22, "MoO(CH3)Cl* + O*": 4, "MoO2Cl* + CH3*": 3, "MoO(CH3)* + Cl* + O*": 1, "others": 2}, "formation_energy_eV": {"reaction": "Mo(solid) + CH4(g) + HCl(g) + 2 H2O(g) → MoO2(CH3)Cl* + 3 H2(g)", "rev-vdW-DF2": -3.56, "r²SCAN+rVV10": -3.9, "optB88-vdW": -3.78, "RPBE": -1.69, "range": "2.21 eV, 68% of their mean size (0.34 eV without RPBE)", "signs": "agree"}, "in_rev-vdW-DF2": {"bonded": "Mo to 4 Mo; C to 1 Mo; H to 1 Mo; Cl to 3 Mo; O to 3 Mo (×2)", "bonds_to_the_slab_Å": {"Mo1–Mo(s)": [2.48, 2.56, 2.64, 2.95], "C2–Mo(s)": [2.54], "H3–Mo(s)": [2.13], "Cl6–Mo(s)": [2.71, 2.72, 2.76], "O7–Mo(s)": [2.11, 2.12, 2.13], "O8–Mo(s)": [2.09, 2.11, 2.19]}, "own_bonds_Å": {"Mo1–C2": 2.17, "C2–H3": 1.15, "C2–H4": 1.11, "C2–H5": 1.1, "Mo1–Cl6": 2.51, "Mo1–O7": 2.24, "Mo1–O8": 2.12}, "bader_charge_e": -2.35, "bader_charges_e": {"Mo1": 0.92, "C2": -0.42, "H3": -0.06, "H4": 0.01, "H5": 0.02, "Cl6": -0.61, "O7": -1.11, "O8": -1.1}, "work_function_eV": {"clean": 4.84, "with_it": 4.39}, "d_band_centre_of_the_bonded_atoms_when_clean_eV": -0.21, "largest_move_of_a_slab_atom_Å": 0.24, "wavenumbers_cm-1": "69 112 141 153 172 208 224 261 304 317 330 352 447 450 459 472 587 662 1230 1275 1379 2443 2861 3008", "poses_and_their_eV_above_it_on_the_structures_mesh": [["Mo to 4 Mo; C to 1 Mo; H to 1 Mo; Cl to 3 Mo; O to 3 Mo (×2)", 0.0], ["Mo to 4 Mo; C to 2 Mo; H to 1 Mo; Cl to 3 Mo; O to 2 Mo; O to 3 Mo", 0.0], ["Mo to 4 Mo; Cl to 3 Mo; O to 2 Mo; O to 3 Mo", 0.07], ["Mo to 3 Mo; C to 1 Mo; H to 1 Mo; Cl to 2 Mo; O to 3 Mo; O to 1 Mo", 0.09], ["Mo to 4 Mo; C to 1 Mo; Cl to 3 Mo; O to 2 Mo; O to 3 Mo", 0.13]], "structure_Å": "Mo1 0.00 0.00 1.87; C2 1.01 -1.75 2.67; H3 1.85 -2.30 2.12; H4 1.56 -1.27 3.50; H5 0.37 -2.56 3.05; Cl6 -2.44 -0.46 2.24; O7 -0.54 2.12 1.39; O8 2.02 0.47 1.40; Mo(s) 0.78 1.34 -0.06; Mo(s) 1.59 -1.33 0.24; Mo(s) -2.02 1.27 0.13; Mo(s) -1.13 -1.41 0.06; Mo(s) -3.84 -1.29 0.05; Mo(s) -0.25 3.80 0.10; Mo(s) 3.46 1.21 0.08"}, "run_times": ["a search for a fragment's poses with the learned potential PET-MAD (72 atoms): 208 s on 16 vCPUs (AMD EPYC).", "relaxations with a learned potential, and not DFT (72 atoms): 22 s on one shared H100.", "rev-vdW-DF2 relaxation of a slab, 6 runs (64 to 72 atoms): 29 to 355 s each on 16 vCPUs (AMD EPYC, Intel Xeon).", "rev-vdW-DF2 single point on a slab, with a search for lower electronic states, 4 runs (64 to 72 atoms): 20 to 343 s each on 16 vCPUs (AMD EPYC, Intel Xeon).", "r²SCAN+rVV10 single point on a slab, with a search for lower electronic states, 2 runs (64 to 72 atoms): 166 to 216 s each on 16 vCPUs (AMD EPYC, Intel Xeon).", "optB88-vdW single point on a slab, with a search for lower electronic states, 2 runs (64 to 72 atoms): 41 to 60 s each on 16 vCPUs (AMD EPYC).", "RPBE single point on a slab, with a search for lower electronic states, 2 runs (64 to 72 atoms): 45 to 67 s each on 16 vCPUs (AMD EPYC, Intel Xeon).", "rev-vdW-DF2 force constants of an adsorbate by finite differences in the DFT code, 2 runs (72 atoms): 332 to 762 s each on 16 vCPUs (AMD EPYC)."]}